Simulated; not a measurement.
{"formula": "Ni2IrPdAl4", "space_group": "R-3m", "property": "Mössbauer parameters", "of": {"nucleus": "193Ir"}, "method": {"name": "r²SCAN", "program": "dft", "known_error": "These runs use's own PAW data, which differ from the ground state's."}, "notes": ["Spin–orbit coupling is left out, which can move the gradients at and beside Ir. In our tests it moved some heavy elements' by next to nothing, and Bi's in Bi₂Se₃ by over half."], "structure": {"cell": {"a": 4.176, "c": 20.508}, "sites": [["Ni", "6c", 0, 0, 0.2528], ["Ir", "3a", 0, 0, 0], ["Pd", "3b", 0, 0, 0.5], ["Al", "6c", 0, 0, 0.1245], ["Al", "6c", 0, 0, 0.3745]], "relaxed_in": "r²SCAN", "starting_structure": "a calculated one from the Alexandria database"}, "values": {"sites": {"Ir": {"isomer_shift_mm_per_s": 0.41, "quadrupole_splitting_mm_per_s": -0.26, "Vzz_1e21_V_per_m2": -1.69, "asymmetry": 0, "Vzz_axis": "along c (towards a neighbouring Al)"}}}, "ground_state": {"method": "r²SCAN", "program": "dft", "energy_above_hull_meV_per_atom": 37, "magnetic_order": "none"}, "notes_on_the_results": {"notes": ["The parameters are for atoms at rest. Velocities are for the γ ray of 73 keV. The splitting has the sign of eQVzz, for the ground level's tabulated quadrupole moment Q of +751 mb (Stone, IAEA, INDC(NDS)-0833, 2021).", "By Löwdin's projections in the DFT code, Ir's d orbitals hold 8.26 electrons, and dxy + dx²−y² − (dxz + dyz)/2 − dz² is +0.02, with z along the axis of Vzz. These counts move charge from anions to cations, so they compare only between sites with like neighbours, and to about 0.03 electron. A positive imbalance makes Vzz more positive, but uneven p orbitals, which aren't counted, often outweigh it.", "The isomer shift is against Ir metal, from the density at the nucleus by a straight line that is fitted to the measured shifts of 7 sites. So few sites make the known error itself unsure, and five of them are complex ions, which we calculated in salts of our own choice."]}, "run_times": {"this_property": ["r²SCAN single point with electric field gradients (8 atoms, 4,000 k-points): 93 s on 4 vCPUs (Intel Xeon).", "r²SCAN single point with electric field gradients on a coarser k-mesh as a check (8 atoms, 2,048 k-points): 70 s on 4 vCPUs (Intel Xeon).", "r²SCAN single point (8 atoms, 864 k-points): 15 s on 4 vCPUs (AMD EPYC).", "Together these used 12 vCPU-minutes."]}}